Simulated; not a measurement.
{"formula": "BaCoRhAs2", "space_group": "I-4m2", "property": "relaxed structure and formation energy", "method": {"name": "r²SCAN", "program": "dft", "known_error": "On magnetic metals in our tests, it missed measured formation enthalpies by 0.08 eV per atom and volumes by 2% on average. Its competing phases and elements may have used any of our builds. Put on one zero, their energies agreed within 0.13 meV per atom in nine of ten, but about one magnetic run in fifty ended in another state."}, "notes": ["A learned potential took the relaxation's first steps, and DFT finished it. No distortion of lower symmetry was looked for, except any that an order of spins or orbitals brings, so the crystal may be unstable against one.", "The hull is built from a list of measured and predicted phases of these elements, in the same method. Most of those were relaxed by a learned potential and then loosely by DFT, which in a few left the potential's cell as it was.", "In our tests the cohesive energies of 22 transition metals missed by 0.4 eV per atom on average, and a compound carries its elements' errors in proportion.", "The states at the Fermi level are averaged over about 0.1 eV.", "Our list of phases has no other structure of this formula, so none was compared.", "r²SCAN puts the magnetic metals Cr, Fe and Co too low in energy beside many of their compounds, so one that has been made can seem unstable, most of all where that element is among its competing phases. In our tests, the formation energies of CoSb, Co₂P, Zr₂Co, HfCo₂, FeGe, FeSi and Cr₃Si lay about 0.1 to 0.2 eV per atom above measured ones, but those of Pt's alloys with Cr or Fe (CrPt₃, FePt, FePt₃ and Fe₃Pt) lay about as far below.", "r²SCAN can give a metal moments that are too large, or that the real one lacks, and can choose the wrong order."], "structure": {"cell": {"a": 4.092, "c": 12.52}, "sites": [["Ba", "2a", 0, 0, 0], ["Co", "2c", 0, 0.5, 0.25], ["Rh", "2d", 0, 0.5, 0.75], ["As", "4e", 0, 0, 0.3497]], "relaxed_in": "r²SCAN", "before_relaxation": {"source": "a calculated one from the Alexandria database", "space_group": "I-4m2", "cell": {"a": 4.064, "c": 12.746}, "sites": [["Ba", "2a", 0, 0, 0], ["Co", "2c", 0, 0.5, 0.25], ["Rh", "2d", 0, 0.5, 0.75], ["As", "4e", 0, 0, 0.352]]}}, "values": {"formation_energy_eV_per_atom": -0.78, "energy_above_hull_meV_per_atom": 4, "cohesive_energy_eV_per_atom": 4.37, "band_gap_eV": 0.0, "states_at_fermi_level_per_eV_per_atom": 0.51, "unenhanced_sommerfeld_coefficient_mJ_per_K2_per_mol_of_atoms": 1.21, "density_g_per_cm3": 7.11, "volume_Å3_per_atom": 20.96, "magnetic_order": "antiferromagnetic", "kind_of_order_is_decided_in_this_method": true, "net_moment_μB_per_formula_unit": 0.0, "dimensions_of_bonding": 3, "is_polar": false, "nearest_neighbours_Å": {"Co–As": 2.4, "Rh–As": 2.4, "Ba–As": 3.45}, "neighbours": {"Ba": "8 As at 3.45 Å [BaAs₈ cube]", "Co": "4 As at 2.40 Å and 4 Rh at 2.89 Å [CoAs₄ tetrahedron, angles 106 to 117°]", "Rh": "4 As at 2.40 Å and 4 Co at 2.89 Å [RhAs₄ tetrahedron, angles 106 to 117°]", "As": "2 Co at 2.40 Å, 2 Rh at 2.40 Å and 4 Ba at 3.45 Å"}, "shortest_distances_of_other_pairs_Å": {"Ba–Co": 3.74, "Ba–Rh": 3.74}, "lowest_mixture_of_other_formulas": [{"formula": "BaCo2As2", "space_group": "I4/mmm", "share_of_atoms": 0.5, "formation_energy_eV_per_atom": -0.632, "structure_is_from": "the Materials Project"}, {"formula": "BaRh2As2", "space_group": "I4/mmm", "share_of_atoms": 0.5, "formation_energy_eV_per_atom": -0.937, "structure_is_from": "the Materials Project"}], "energy_above_that_mixture_meV_per_atom": 4}, "notes_on_the_results": {"notes": ["Through its 8 As, Ba shares faces with 4 Ba, edges with 4 Ba, 4 Co and 4 Rh, and corners with 8 Co and 8 Rh. Through its 4 As, Co shares edges with 4 Ba and 4 Rh, and corners with 8 Ba and 4 Co (Co–As–Co 117°). Through its 4 As, Rh shares edges with 4 Ba and 4 Co, and corners with 8 Ba and 4 Rh (Rh–As–Rh 117°).", "The formation energy is relative to bcc Ba, ferromagnetic fcc Co (lower in r²SCAN than its usual form), fcc Rh and black As (not its usual form)."]}, "run_times": {"relaxation_and_ground_state": ["The learned potential PET-OMat, first guess at the structure, which DFT may not use (5 atoms): 9 s on 4 vCPUs (AMD EPYC).", "r²SCAN single point, 6 runs: from 8 s (5 atoms, 288 k-points, light settings) to 32 s (5 atoms, 864 k-points, spin-polarised) on 4 vCPUs (AMD EPYC), summing to 1.9 min.", "r²SCAN single point, 2 runs (10 atoms, spin-polarised): 12 s (144 k-points, light settings) and 18 s (432 k-points) on 16 vCPUs (AMD EPYC).", "r²SCAN relaxation (5 atoms, 400 k-points, spin-polarised, 5 steps): 28 s on 4 vCPUs (AMD EPYC).", "r²SCAN relaxation, 2 runs (10 atoms, spin-polarised, 4 steps): 14 s (200 k-points) and 25 s (432 k-points) on 16 vCPUs (AMD EPYC).", "r²SCAN single point with band energies (10 atoms, 432 k-points, bands at 186 k-points, spin-polarised): 64 s on 16 vCPUs (AMD EPYC).", "Together these used 45 vCPU-minutes."]}}